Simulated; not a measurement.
{"formula": "Y6Al2O", "space_group": "Fm-3m", "property": "Raman spectrum", "method": {"name": "harmonic modes at Γ, from force constants by displacements in r²SCAN", "program": "The DFT code, with our own scripts for the modes and their symmetries", "known_error": "In our tests on 8 metals, half of 23 measured Raman lines were met within 2.1%, but three were 13 to 15% off."}, "notes": ["Only a few kinds of bond are examined in naming a mode's motion, so it may also stretch others.", "The lines' areas aren't calculated.", "The magnetic order has less symmetry than the atoms, and the modes are averaged over its domains, so any splitting that it causes is left out.", "Scattering by magnons is left out.", "The k-points can move a metal's low modes far: in our tests a denser mesh raised one by half in one metal, and made a large imaginary one real in another."], "caution": "Some of these results are doubtful; see the notes after them.", "values": {"lines_allowed_by_symmetry": 4, "strongest_line_cm-1": null, "strongest_line_percent_of_area": null, "strongest_line_efficiency_1e-9_per_cm_per_sr": null, "total_efficiency_1e-9_per_cm_per_sr": null, "lines": [{"frequency_cm-1": 118, "symmetry": "Eg", "kinetic_energy_and_motion": "Y 100%; stretches Y–O antisymmetrically"}, {"frequency_cm-1": 139, "symmetry": "T2g", "kinetic_energy_and_motion": "Y 100%; bends Y₆O groups"}, {"frequency_cm-1": 181, "symmetry": "T2g", "kinetic_energy_and_motion": "Al 100%"}, {"frequency_cm-1": 214, "symmetry": "A1g", "kinetic_energy_and_motion": "Y 100%; stretches Y–O symmetrically"}], "optical_modes_by_where_symmetry_allows_them": {"Raman": "A1g + Eg + 2T2g", "infrared": "3T1u", "neither Raman nor infrared": "T1g + T2u"}}, "structure": {"cell": {"a": 9.569}, "sites": [["Y", "24e", 0.2476, 0, 0], ["Al", "8c", 0.25, 0.25, 0.25], ["O", "4a", 0, 0, 0]], "relaxed_in": "r²SCAN", "starting_structure": "a calculated one from the Alexandria database"}, "ground_state": {"method": "r²SCAN", "program": "dft", "energy_above_hull_meV_per_atom": 77, "magnetic_order": "antiferromagnetic"}, "notes_on_the_results": {"notes": ["In r²SCAN the crystal has no gap, so any laser would be in resonance.", "A separate calculation of its harmonic spectrum, by frozen waves, found no imaginary mode at its own wavevectors.", "The remaining notes are on the crystal's structure and ground state.", "DFT often gives a metal weak moments that the real one lacks, so this one's may not be real.", "In its magnetic order, a distortion strains the crystal by up to 0.4%, which is averaged out in the structure that is given."]}, "run_times": {"this_property": ["r²SCAN finite-difference Γ-point phonons with their ground state (18 atoms, 242 k-points, spin-polarised): 25 min on 16 vCPUs (Intel Xeon)."]}}